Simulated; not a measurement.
{"formula": "Pd8AuGa2", "space_group": "Immm", "property": "orbital make-up of the electronic states", "method": {"name": "r²SCAN, with Löwdin's projections of the states", "program": "our DFT code", "known_error": "In our tests on 61 crystals, our DFT code and VASP agreed within 0.05 eV on a centre and 1 point on a share nine times in ten, but another choice of orbitals often changes a share by 10 to 60% of itself, and typically moves a centre by 0.1 eV, or by 0.3 for an early metal's d and 0.7 for a metal's p."}, "notes": ["Our DFT code projects the states on free atoms' orbitals, made orthogonal by Löwdin's method, and our own script averages over energy, so counts and shares are approximate.", "A shell's centre is the mean energy of the middle 80% of its filled states, over all its element's atoms, and its marks are the means around their 10% and 90% points. Its count includes its share of the bonds, so a formally empty shell has one too.", "Energies are from the Fermi level, and states are counted down to −12 eV, or −17 for Ga 4s and Ga 4p. A shell may have gaps between its marks, so its centre is a mean and needn't be a level. Weight in a distant band can pull a mark far out, and the centre too.", "Densities of states are of both spins, and are converged to about 5%, except beside narrow peaks and in dips. Those at the Fermi level are averaged over about 0.1 eV, so beside a steep edge they take in its tail.", "The rest of the states lies in shells that aren't named, such as most elements' outer s, or in no orbital, as between the atoms. Most metals' empty p shells aren't projected on, so their neighbours' counts and shares take in part of that weight.", "These states are calculated without spin–orbit coupling, which would split Au 5d."], "structure": {"cell": {"a": 4.047, "b": 6.912, "c": 12.071}, "sites": [["Pd", "4g", 0, 0.3048, 0], ["Pd", "4i", 0, 0, 0.1529], ["Pd", "8l", 0, 0.2186, 0.339], ["Au", "2b", 0, 0.5, 0.5], ["Ga", "4j", 0.5, 0, 0.3088]], "relaxed_in": "r²SCAN", "starting_structure": "a calculated one from the Alexandria database"}, "values": {"filled_shells": {"Pd 4d": {"electrons_per_atom": 9.3, "centre_eV": -2.47, "lower_mark_eV": -4.6, "upper_mark_eV": -0.7}, "Au 5d": {"electrons_per_atom": 9.7, "centre_eV": -4.22, "lower_mark_eV": -5.4, "upper_mark_eV": -1.4}, "Ga 4s": {"electrons_per_atom": 1.1, "centre_eV": -7.01, "lower_mark_eV": -8.4, "upper_mark_eV": -1.9}, "Ga 4p": {"electrons_per_atom": 2.0, "centre_eV": -3.71, "lower_mark_eV": -5.5, "upper_mark_eV": -1.1}}, "states_at_the_fermi_level_per_eV_per_atom": 0.4, "mean_states_per_eV_per_atom_in_ranges_from_the_fermi_level": {"−1.5 to 0 eV": 1.44, "−0.3 to 0 eV": 0.7, "0 to 0.3 eV": 0.34, "0 to 1.5 eV": 0.3}, "shares_at_the_fermi_level_percent": {"Pd 4d": 66, "Ga 4p": 12, "Au 5d": 4, "Ga 4s": 4, "the rest": 14}, "states_at_the_fermi_level_per_eV_per_atom_of_its_element": {"Pd 4d": 0.36, "Au 5d": 0.19, "Ga 4s": 0.087, "Ga 4p": 0.28}}, "ground_state": {"method": "r²SCAN", "program": "our DFT code", "energy_above_hull_meV_per_atom": 25, "magnetic_order": "none"}, "notes_on_the_results": {"notes": ["Within 1.5 eV of the Fermi level the density of states, per eV and atom and averaged over about 0.1 eV, is highest (1.99) at the lower end of that range. Within 1.5 eV of the Fermi level it is lowest (0.25) at +0.95 eV.", "The remaining notes are on the crystal's structure and ground state.", "Another structure of this formula, one from Alexandria in space group C2/m, lies 17 meV per atom below the crystal."]}, "run_times": {"this_property": ["Our DFT code, r²SCAN single point with density of states (11 atoms, 9×9×9 k-mesh, 17×17×17 k-mesh for the density of states): 2.1 min on 16 vCPUs (Intel Xeon)."]}}